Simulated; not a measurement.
{"formula": "HgZnS2", "space_group": "Cm", "property": "point defect", "of": {"defect": "N on S's site", "site": ["S", "2a", 0.9279, 0, 0.317]}, "method": {"name": "r²SCAN supercell at one k-point, searched from several starting structures in PBEsol, corrected for its size, and set against HSE06's band edges", "program": "VASP 6.6.1, with our DFT code for the band edges and the permittivity, and pydefect 0.10.1 for the correction", "known_error": "Twenty-four acceptors' levels were 0.26 eV from measured ones on average, and mostly too deep; formation energies were 0.5 eV off for Schottky and Frenkel pairs, nearly all in halides, and a like calculation of neutral oxygen vacancies was 0.8 eV off."}, "notes": ["N₂ is taken as no richer than at 1000 K and 1 bar, and all else is at 0 K."], "caution": "Some of these results are doubtful; see the notes after them.", "structure": {"cell": {"a": 13.21, "b": 3.96, "c": 6.98, "beta": 99.4}, "sites": [["Hg", "2a", 0, 0, 0], ["Hg", "2a", 0.2428, 0, 0.7271], ["Zn", "2a", 0.4916, 0, 0.4785], ["Zn", "2a", 0.7483, 0, 0.2392], ["S", "2a", 0.1968, 0, 0.0686], ["S", "2a", 0.4386, 0, 0.7799], ["S", "2a", 0.6703, 0, 0.5165], ["S", "2a", 0.9279, 0, 0.317]], "relaxed_in": "r²SCAN", "starting_structure": "a calculated one from the Alexandria database"}, "values": {"host_band_gap_eV": 1.52, "stable_charges": null, "transition_levels": [{"charges": "+3/+2", "above_valence_band_eV": 0.18, "below_conduction_band_eV": 1.35}, {"charges": "+2/+1", "above_valence_band_eV": null, "below_conduction_band_eV": null}, {"charges": "+1/-1", "above_valence_band_eV": null, "below_conduction_band_eV": null}], "formation_energy_with_fermi_level_at_valence_band_top_eV": {"+3": 3.29, "+2": 3.47, "+1": null, "-1": 4.36}, "formation_energy_with_fermi_level_in_mid_gap_eV": 3.59, "growth_for_these_energies": {"favours_the_defect": "most", "chemical_potentials_from_elements_at_0_K_eV": {"N": -1.03, "S": -0.48}, "in_equilibrium_with": ["the phases into which the crystal would decompose, in its place", "elemental Hg", "N₂ gas at 1000 K and 1 bar", "solid HgS from the Materials Project"]}, "unpaired_electrons": {"+3": 2, "+2": 1, "+1": 0, "-1": 0}}, "ground_state": {"method": "r²SCAN", "program": "our DFT code", "energy_above_hull_meV_per_atom": 29, "magnetic_order": "none"}, "notes_on_the_results": {"notes": ["Charges from +3 to −1 were calculated, in a supercell of 48 atoms whose images lie 10.6 Å apart. There, at one mean-value k-point, away from Γ, VASP relaxed 19 defect structures with PBEsol, and then, with r²SCAN, the best at each charge that the defect held. A relaxation stops, often at its first step in the second functional, once it is predicted to gain under 4 meV more in the first or 8 meV in the second, and that gain is counted. One that runs out of steps may have up to 50 meV left. The size correction (after Kumagai and Oba) uses a static permittivity of 12.5 to 16.0 by axis. Of three sites it is on the one that is lowest at a charge of −1, by 0.03 and 0.15 eV in PBEsol. Its other charges were started only there, and on another site its levels may differ. Of the four sites that S has, only three were calculated.", "Aligned by the mean electrostatic potential, HSE06's valence-band top lies 0.38 eV below r²SCAN's, and its conduction-band bottom 0.23 eV above r²SCAN's, whose gap is 0.91 eV with the supercell's settings. These values leave out spin–orbit coupling, which hardly changes the ground state's gap. Unless it is said below, a deep level stays put while those edges move, so its depth changes by that edge's shift.", "At a charge of −1, it has 3 Zn at 1.97 Å and 1 Hg at 2.18 Å, where S had 3 Zn at 2.36 Å and 1 Hg at 2.55 Å. At a charge of +2, with one unpaired electron and 68% of the atoms' spin on one N, it has 1 S at 1.66 Å and 2 Zn at 2.01 Å, where S had 3 Zn at 2.36 Å and 1 Hg at 2.55 Å (of which 1 Hg is now 4.23 Å away and 1 Zn is now 3.03 Å away), and lies 1.0 Å off the site, and one S atom has moved 1.5 Å towards the defect's site. At a charge of +3, with two unpaired electrons and 79% of the atoms' spin on one N and one S, it has 1 S at 1.57 Å and 2 Zn at 2.10 Å, where S had 3 Zn at 2.36 Å and 1 Hg at 2.55 Å (of which 1 Hg is now 4.00 Å away and 1 Zn is now 3.21 Å away), and lies 0.8 Å off the site, and one S atom has moved 1.8 Å towards the defect's site.", "At a charge of +1 it or the atoms near it can rearrange, but the best such structure that was found misses being stable by 0.20 eV where it comes nearest: it has 1 S at 1.80 Å and 3 Zn at 2.02 to 2.07 Å, where S had 3 Zn at 2.36 Å and 1 Hg at 2.55 Å (of which 1 Hg is now 4.18 Å away), and lies 1.0 Å off the site, and one S atom has moved 1.1 Å towards the defect's site.", "These energies put the crystal 29 meV per atom above its competing phases of other formulas, which is within the functional's error, so it is taken as level with them, which narrows the chemical potentials' range or fixes them.", "That near the valence-band top, and at so high a charge, (+3/+2) may not lie in the gap at all, given the error of the correction for the cell's size.", "The closed shell at a charge of +1 came out unstable beside a stable open one, from whose structure it wasn't started. So a lower form or spin of it may have been missed, and its energy and levels aren't settled.", "These numbers aren't settled, and are only for information. The charges that came out stable are +3, +2 and −1. With the Fermi level at the valence-band top, the formation energy came out at 3.97 eV at a charge of +1. Counted from the valence-band top, the runs put the level (+2/−1) at 0.29 eV.", "The level (+3/+2) lies inside r²SCAN's own valence band, and would leave the gap if it moved with that edge to HSE06's. Each charge's spin was chosen at a k-point that splits degenerate levels, and in PBEsol unless another came close there, so a higher one may be the true one. Only the nearest neighbours are listed, so longer bonds may be left out.", "The remaining notes are on the crystal's structure and ground state.", "Without spin–orbit coupling, a narrow gap in r²SCAN of a compound of Sb, Te, Hg or Tl can be too wide as well as too narrow."]}, "run_times": {"this_property": ["Our DFT code, r²SCAN single point (8 atoms, 60 k-points): 12 s on 4 vCPUs (Intel Xeon).", "Our DFT code, HSE06 single point (8 atoms, 80 k-points): 56 s on 16 vCPUs (Intel Xeon).", "Our DFT code, r²SCAN single point with band energies (8 atoms, 135 k-points, bands at 4 k-points): 21 s on 4 vCPUs (Intel Xeon).", "Our DFT code, r²SCAN DFPT Γ-point phonons, permittivity and Born charges with their ground state (8 atoms, 128 k-points, further k-points of its own for the field's response): 67 s on 16 vCPUs (AMD EPYC).", "pydefect, finite-size charge corrections, 20 runs: 2 to 3 s each on 4 vCPUs, summing to 49 s.", "Its runs, timed or not, include those on the perfect crystal, and any on an element, but not those behind its hull of competing phases."]}}